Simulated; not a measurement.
{"formula": "Zr3Rh4Si4", "space_group": "Immm", "property": "plasma frequency and Fermi velocity", "method": {"name": "r²SCAN", "program": "The DFT code and BoltzTraP2 26.3.1", "known_error": "In our tests on 28 metals, its plasma frequencies missed the measured ones by 13% in the median and were mostly too high, most of all in the magnets Fe and FeSn, at 1.7 and 2.6 times the measured."}, "notes": ["BoltzTraP2 interpolated the bands from 1483 irreducible k-points. The sums over the Fermi surface are at 300 K, without spin–orbit coupling. The plasma frequency is Drude's, unscreened. All electrons are taken to have one mean free path λ, which isn't calculated. Correlations that make electrons heavier are left out."], "structure": {"cell": {"a": 3.865, "b": 6.825, "c": 13.029}, "sites": [["Zr", "2a", 0, 0, 0], ["Zr", "4j", 0.5, 0, 0.3772], ["Rh", "8l", 0, 0.2975, 0.3267], ["Si", "4h", 0, 0.1907, 0.5], ["Si", "4i", 0, 0, 0.2176]], "relaxed_in": "r²SCAN", "starting_structure": "a calculated one from the Alexandria database"}, "values": {"plasma_frequency_eV": 3.45, "rms_fermi_velocity_1e5_m_per_s": 3.74, "resistivity_times_mean_free_path_1e-16_ohm_m2": 16.8, "lowest_plasma_frequency_eV": 2.51, "highest_plasma_frequency_eV": 4.43, "resistivity_times_mean_free_path_along_best_axis_1e-16_ohm_m2": 10.6, "resistivity_times_mean_free_path_along_worst_axis_1e-16_ohm_m2": 27.7}, "ground_state": {"method": "r²SCAN", "program": "dft", "energy_above_hull_meV_per_atom": 14, "magnetic_order": "none"}, "notes_on_the_results": {"notes": ["The plasma frequency is 4.43 eV along a, 3.14 along c and 2.51 along b, with a root mean square of 3.45. On their own k-mesh, these sums have 0.51 states per eV and atom at the Fermi level.", "The resistivity times λ is 10.6 × 10⁻¹⁶ Ω m² along a, 20.7 along c and 27.7 along b, with a harmonic mean of 16.8."]}, "run_times": {"this_property": ["r²SCAN single point with band energies, 8 runs (11 atoms, 240 k-points): from 9 s (bands at 77 k-points) to 18 s (bands at 741 k-points) on 16 vCPUs (AMD EPYC), summing to 1.9 min.", "BoltzTraP2, band interpolation and Boltzmann transport, 4 runs (11 atoms, 5 bands): from 3 s (210 irreducible k-points) to 11 s (1,483 irreducible k-points) on 4 vCPUs (Intel Xeon), summing to 22 s.", "Together these used 33 vCPU-minutes."]}}